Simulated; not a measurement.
{"material": "amorphous SiO₂/largely crystalline HfO₂ with an oxide layer of P", "family": "dipole layers between amorphous silica and largely crystalline hafnia", "design": {"dopant": "P", "codopant": null, "share": 50}, "added_cations_1e14_per_cm2": {"P": 7.26}, "method": "Learned potentials made this structure. NEP89 quenched the two films, and PET-MAD relaxed them, and then, with every mass set to 25 u, melted the middle of the stack at 5000 K, held it at 3200 K for 4.5 ps, cooled it to 1400 K in 9 ps and then to 100 K, and relaxed it. r²SCAN at 500 eV (PAW, Γ point, dipole correction) then relaxed it for up to 12 steps, towards 0.12 eV/Å. Atoms tagged 0 stayed where the potentials put them, and those tagged 2 moved as one body. The undoped stacks' and crystalline oxides' values were calculated beforehand in the DFT code, with the same PAW files. A threshold shift is the vacuum step of a blank, which is the same stack with a layer of HfO₂, less this stack's. In trials with P alone, no chain of bonds joined the silica to the hafnia in 3 of 16 cells. The shift of such a cell is that of two separate faces with the oxide between them, and not of a bonded gate stack.", "check_against_measurements": "This method missed its check: for six elements, differences between mean shifts were 0.32 V off, where 0.25 was allowed and predicting no change gives 0.44. That supports a large change's direction, and not its size. The other quantities are unchecked. No measured shift was compared for P.", "limits": "There is no silicon channel, gate metal or fixed charge, and the layer was put at the interface by hand. The potentials have no explicit long-range electrostatics. PET-MAD's energies favour large dipoles more than r²SCAN's do, so it probably exaggerates differences between layers. The slab's free faces can set its gap. The melt's height is fixed by an assumed volume for each oxide, which the added thickness mostly repeats.", "note": "This is one small glass. Its step scatters from glass to glass by 0.6 to 1.2 V, depending on the layer, so only the mean of many is a prediction. A state's shares are as the DFT code divides it among the atoms, and another division would give other shares.", "zero_of_the_shifts": "The blank only adds HfO₂ to HfO₂, which should shift nothing, yet its vacuum step lies 0.26 ± 0.05 V from that of the stack with no layer, for an unknown cause. So the zero of these shifts is unsure by about that much, and those from the blank were mostly more negative than the measured ones.", "threshold_shift_of_all_cells_V": {"mean": -0.386, "standard_error": 0.126, "cells": 123, "mean_from_the_stack_with_no_layer": -0.117}, "r2SCAN": {"vacuum_step_hafnia_less_silica_eV": -1.436, "slab_gap_eV": 3.402, "highest_filled_state_shares": {"Si": 0.0, "O": 0.93, "Hf": 0.02, "P": 0.05}, "lowest_empty_state_shares": {"Si": 0.0, "O": 0.4, "Hf": 0.6, "P": 0.0}, "threshold_shift_V": 0.474, "largest_force_left_eV_per_angstrom": 0.099, "dopants": {"P": {"effective_coordination_number": 3.81, "oxygen_bond_angstrom": 1.535, "share_of_its_oxygens_on_Si": 0.07, "share_of_its_oxygens_on_Hf": 0.68}}, "Si_O_Si_bridges": 47, "oxygens_on_one_Si": 2, "O_O_bonds": 0}, "structure_from_the_learned_potentials": {"cell_angstrom": [10.5, 10.5, 30.0], "elements": "Si O Si O O Si Si O Si O O O O Si O Si O O O O Si O Si O O Si Si Si O O O O Si O O Si O O O Si O O O Si O Si O O O O O O O Si Si O O O O O O O Si Si Si O Si O O Si O O Hf Hf Hf Hf Hf O O O Hf Hf O Hf Hf O O O O O O Hf O O O O O O Hf Hf O Hf O O O O O O Hf O O O Hf O Hf O Hf Hf O O O O O Hf O Hf O O O O O Hf Hf O Hf Hf O O O O O O O O O O P O O P O P O O O O O O O O P P O O O P P P O O O O", "tags": "1111001010010000000001011110000101010010101000101011001100011111111100112221222221112211211212121111121211121212221211212212121212211221211121221111111111111111111111111111", "positions_angstrom": [[7.19, 4.798, 8.858], [4.674, 3.355, 11.849], [2.363, 0.208, 11.359], [1.515, 9.735, 12.301], [0.617, 8.298, 5.537], [5.634, 7.336, 8.218], [5.652, 4.491, 11.291], [6.863, 6.361, 8.668], [0.145, 9.061, 11.716], [8.092, 10.269, 7.614], [0.619, 5.64, 5.673], [5.084, 8.017, 9.568], [3.835, 1.949, 5.047], [0.667, 4.243, 6.503], [4.625, 6.351, 7.392], [8.202, 0.136, 6.019], [4.425, 3.103, 7.289], [7.179, 9.641, 5.207], [0.771, 4.534, 8.102], [8.822, 2.155, 8.248], [4.677, 1.736, 8.127], [5.919, 4.22, 9.701], [8.435, 2.931, 6.881], [2.686, 8.86, 8.923], [7.114, 4.402, 12.003], [3.096, 6.016, 11.16], [4.266, 1.97, 11.202], [1.352, 7.004, 6.133], [7.817, 1.752, 5.896], [5.42, 7.312, 5.046], [9.778, 3.491, 6.181], [0.218, 8.883, 10.084], [3.579, 0.453, 5.69], [9.123, 2.553, 11.494], [2.006, 3.444, 6.071], [3.709, 8.599, 10.141], [9.753, 10.49, 5.539], [1.272, 7.04, 7.767], [3.022, 7.62, 11.206], [5.799, 8.831, 5.612], [3.776, 9.977, 10.957], [2.869, 7.014, 5.585], [2.896, 1.585, 11.981], [7.788, 0.97, 8.662], [6.238, 1.427, 8.451], [0.658, 9.84, 6.035], [8.484, 4.54, 9.806], [2.009, 0.063, 5.48], [0.278, 6.179, 10.091], [0.725, 9.852, 7.644], [8.011, 0.554, 10.19], [7.748, 7.763, 13.668], [3.978, 0.544, 7.268], [3.627, 3.347, 5.893], [0.321, 6.096, 11.721], [1.569, 0.498, 9.957], [5.976, 8.555, 7.205], [4.214, 4.76, 5.294], [7.401, 4.099, 7.404], [1.839, 5.563, 12.096], [10.447, 7.572, 12.284], [4.041, 1.937, 9.611], [8.614, 4.115, 11.381], [1.289, 5.847, 8.897], [8.676, 0.997, 11.594], [4.663, 5.754, 11.519], [1.265, 9.632, 9.105], [9.708, 5.008, 12.148], [4.566, 9.791, 5.129], [4.319, 6.324, 5.789], [9.6, 10.265, 12.031], [2.743, 5.566, 9.61], [6.811, 4.442, 23.422], [9.398, 2.689, 24.521], [4.148, 9.692, 24.514], [2.36, 4.468, 19.384], [9.4, 9.689, 24.518], [8.252, 0.943, 24.946], [5.402, 6.19, 22.938], [2.68, 6.191, 23.134], [1.564, 4.442, 23.425], [4.849, 6.135, 20.853], [4.013, 7.965, 21.211], [0.052, 2.597, 20.842], [9.398, 6.188, 24.52], [5.442, 4.445, 24.897], [6.704, 7.861, 21.098], [1.189, 4.392, 21.302], [0.192, 7.944, 24.887], [3.373, 6.263, 19.397], [6.439, 0.311, 18.042], [1.565, 7.943, 23.417], [0.87, 5.846, 19.249], [8.25, 4.442, 24.949], [3.253, 7.997, 15.8], [0.191, 4.438, 24.895], [4.177, 2.955, 18.987], [8.298, 9.24, 19.644], [2.463, 8.068, 19.51], [1.061, 0.886, 17.747], [1.154, 0.897, 21.386], [6.814, 7.937, 23.419], [6.083, 9.576, 13.009], [2.677, 2.694, 23.137], [3.91, 1.225, 21.171], [3.707, 9.554, 19.256], [1.507, 9.91, 16.427], [0.153, 2.684, 22.939], [5.157, 2.775, 20.798], [7.932, 6.188, 23.127], [9.204, 1.029, 20.819], [5.399, 2.7, 22.938], [6.815, 0.942, 23.419], [2.677, 9.693, 23.126], [10.423, 9.846, 20.87], [5.441, 0.944, 24.886], [7.649, 4.62, 19.166], [6.164, 0.927, 16.203], [8.251, 7.935, 24.946], [9.241, 7.964, 21.443], [7.927, 2.694, 23.132], [3.001, 7.946, 24.944], [1.144, 2.628, 19.201], [4.148, 2.694, 24.523], [1.206, 8.008, 21.148], [1.562, 0.942, 23.419], [6.406, 0.729, 21.119], [3.001, 0.94, 24.945], [3.835, 4.37, 20.998], [0.15, 9.693, 22.933], [5.442, 7.942, 24.89], [4.649, 9.968, 20.926], [7.601, 0.85, 19.476], [3.001, 4.445, 24.954], [4.15, 6.193, 24.523], [10.315, 5.996, 20.828], [5.4, 9.688, 22.931], [5.555, 1.026, 11.611], [4.93, 2.536, 16.609], [6.855, 2.757, 19.427], [0.157, 6.187, 22.94], [9.262, 1.234, 18.201], [0.191, 0.937, 24.893], [7.924, 9.689, 23.137], [7.201, 9.804, 15.23], [7.28, 5.741, 17.274], [6.824, 8.723, 14.23], [4.787, 5.404, 16.674], [9.22, 4.27, 20.491], [8.084, 7.934, 20.42], [7.63, 1.057, 12.859], [3.718, 2.741, 17.511], [8.889, 3.68, 17.773], [4.72, 9.922, 16.239], [5.5, 7.976, 14.82], [0.798, 7.769, 15.248], [2.927, 1.426, 17.44], [0.856, 9.909, 19.141], [0.005, 2.174, 16.43], [5.534, 1.284, 14.158], [5.809, 6.102, 17.439], [9.127, 2.345, 17.07], [6.456, 4.58, 21.193], [5.843, 5.895, 19.048], [2.749, 3.917, 17.378], [1.65, 8.369, 16.26], [6.156, 0.64, 12.969], [4.684, 8.442, 16.083], [8.444, 6.624, 19.675], [7.938, 1.985, 16.18], [1.717, 7.783, 17.669], [5.438, 7.732, 17.295]]}, "structure_after_r2SCAN": {"cell_angstrom": [10.5, 10.5, 30.0], "elements": "Si O Si O O Si Si O Si O O O O Si O Si O O O O Si O Si O O Si Si Si O O O O Si O O Si O O O Si O O O Si O Si O O O O O O O Si Si O O O O O O O Si Si Si O Si O O Si O O Hf Hf Hf Hf Hf O O O Hf Hf O Hf Hf O O O O O O Hf O O O O O O Hf Hf O Hf O O O O O O Hf O O O Hf O Hf O Hf Hf O O O O O Hf O Hf O O O O O Hf Hf O Hf Hf O O O O O O O O O O P O O P O P O O O O O O O O P P O O O P P P O O O O", "tags": "1111001010010000000001011110000101010010101000101011001100011111111100112221222221112211211212121111121211121212221211212212121212211221211121221111111111111111111111111111", "positions_angstrom": [[7.167, 4.79, 8.863], [4.684, 3.307, 11.849], [2.314, 0.206, 11.359], [1.451, 9.743, 12.296], [0.617, 8.298, 5.537], [5.634, 7.336, 8.218], [5.612, 4.479, 11.29], [6.863, 6.361, 8.668], [0.085, 9.06, 11.713], [8.092, 10.269, 7.614], [0.619, 5.64, 5.673], [5.056, 8.015, 9.562], [3.835, 1.949, 5.047], [0.667, 4.243, 6.503], [4.625, 6.351, 7.392], [8.202, 0.136, 6.019], [4.425, 3.103, 7.289], [7.179, 9.641, 5.207], [0.771, 4.534, 8.102], [8.822, 2.155, 8.248], [4.677, 1.736, 8.127], [5.883, 4.227, 9.696], [8.435, 2.931, 6.881], [2.645, 8.842, 8.946], [7.065, 4.425, 12.011], [3.048, 6.009, 11.174], [4.239, 1.934, 11.21], [1.352, 7.004, 6.133], [7.817, 1.752, 5.896], [5.42, 7.312, 5.046], [9.778, 3.491, 6.181], [0.16, 8.898, 10.08], [3.579, 0.453, 5.69], [9.004, 2.533, 11.57], [2.006, 3.444, 6.071], [3.68, 8.584, 10.152], [9.753, 10.49, 5.539], [1.272, 7.04, 7.767], [3.0, 7.611, 11.225], [5.799, 8.831, 5.612], [3.719, 9.963, 10.967], [2.869, 7.014, 5.585], [2.855, 1.581, 11.973], [7.788, 0.97, 8.662], [6.238, 1.427, 8.451], [0.658, 9.84, 6.035], [8.446, 4.507, 9.822], [2.009, 0.063, 5.48], [0.245, 6.187, 10.089], [0.725, 9.852, 7.644], [7.974, 0.556, 10.198], [7.621, 7.621, 13.677], [3.978, 0.544, 7.268], [3.627, 3.347, 5.893], [0.274, 6.093, 11.721], [1.531, 0.499, 9.954], [5.976, 8.555, 7.205], [4.214, 4.76, 5.294], [7.401, 4.099, 7.404], [1.786, 5.559, 12.1], [10.397, 7.571, 12.283], [4.043, 1.914, 9.614], [8.557, 4.107, 11.405], [1.265, 5.851, 8.899], [8.587, 0.969, 11.635], [4.606, 5.72, 11.534], [1.232, 9.627, 9.113], [9.668, 4.999, 12.145], [4.566, 9.791, 5.129], [4.319, 6.324, 5.789], [9.531, 10.245, 12.052], [2.711, 5.572, 9.62], [6.477, 4.084, 23.549], [9.065, 2.33, 24.648], [3.814, 9.333, 24.641], [2.064, 4.118, 19.496], [9.067, 9.33, 24.645], [7.918, 0.584, 25.073], [5.068, 5.831, 23.065], [2.346, 5.832, 23.26], [1.231, 4.084, 23.552], [4.552, 5.772, 20.957], [3.688, 7.598, 21.321], [-0.241, 2.254, 20.956], [9.064, 5.829, 24.647], [5.108, 4.086, 25.024], [6.388, 7.521, 21.212], [0.886, 4.049, 21.419], [-0.142, 7.585, 25.014], [3.095, 5.892, 19.511], [6.197, 0.014, 18.103], [1.231, 7.584, 23.544], [0.588, 5.53, 19.381], [7.916, 4.084, 25.076], [3.112, 7.67, 15.848], [-0.143, 4.079, 25.022], [3.885, 2.582, 19.097], [7.981, 8.883, 19.758], [2.167, 7.699, 19.615], [0.79, 0.473, 17.832], [0.849, 0.535, 21.507], [6.48, 7.578, 23.546], [5.977, 9.447, 13.023], [2.344, 2.335, 23.264], [3.616, 0.845, 21.269], [3.439, 9.166, 19.345], [1.287, 9.514, 16.52], [-0.181, 2.326, 23.066], [4.835, 2.407, 20.914], [7.598, 5.829, 23.254], [8.923, 0.685, 20.899], [5.065, 2.341, 23.064], [6.481, 0.583, 23.546], [2.344, 9.334, 23.252], [10.139, 9.496, 20.988], [5.107, 0.585, 25.013], [7.372, 4.26, 19.303], [5.929, 0.657, 16.279], [7.918, 7.576, 25.073], [8.91, 7.634, 21.594], [7.593, 2.335, 23.259], [2.667, 7.587, 25.071], [0.852, 2.258, 19.327], [3.814, 2.335, 24.65], [0.885, 7.64, 21.267], [1.228, 0.583, 23.546], [6.114, 0.331, 21.217], [2.667, 0.582, 25.072], [3.53, 4.0, 21.108], [-0.184, 9.334, 23.06], [5.108, 7.584, 25.017], [4.361, 9.589, 21.03], [7.314, 0.507, 19.58], [2.667, 4.086, 25.081], [3.816, 5.834, 24.65], [10.027, 5.673, 20.954], [5.067, 9.329, 23.057], [5.488, 0.949, 11.657], [4.63, 2.205, 16.716], [6.562, 2.406, 19.584], [-0.177, 5.828, 23.067], [8.988, 0.814, 18.275], [-0.142, 0.578, 25.02], [7.59, 9.33, 23.264], [7.009, 9.592, 15.29], [7.041, 5.325, 17.396], [6.667, 8.549, 14.239], [4.542, 5.072, 16.77], [8.925, 3.935, 20.634], [7.779, 7.593, 20.55], [7.536, 0.938, 12.906], [3.421, 2.393, 17.621], [8.658, 3.278, 17.979], [4.531, 9.613, 16.304], [5.346, 7.762, 14.799], [0.688, 7.362, 15.283], [2.631, 1.08, 17.54], [0.584, 9.504, 19.256], [-0.234, 1.821, 16.562], [5.414, 1.109, 14.211], [5.58, 5.747, 17.528], [8.888, 1.984, 17.201], [6.136, 4.24, 21.315], [5.574, 5.583, 19.144], [2.469, 3.581, 17.495], [1.496, 7.98, 16.318], [6.062, 0.516, 13.009], [4.539, 8.134, 16.104], [8.148, 6.279, 19.822], [7.701, 1.708, 16.283], [1.572, 7.382, 17.72], [5.316, 7.392, 17.283]]}, "run_times": ["melt and quench of 2 cells with the learned potential PET-MAD, 64 runs (172 atoms): 2,562 to 6,478 s each on 4 vCPUs (AMD EPYC, Intel Xeon).", "r²SCAN relaxation, 127 runs (172 atoms): 106 to 929 s each on 16 vCPUs (AMD EPYC, Intel Xeon).", "HSE06 single point, 4 runs (172 atoms): 365 to 768 s each on 16 vCPUs (AMD EPYC, Intel Xeon)."]}